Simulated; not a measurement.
{"formula": "Na3MnPu3S8", "space_group": "R-3m", "property": "relaxed structure and formation energy", "method": {"name": "r²SCAN", "program": "dft", "known_error": "On compounds of Pa to Cm in our tests, with or without rVV10, it missed over 50 measured formation enthalpies by 0.07 to 0.08 eV per atom and 147 volumes by 2.2% on average."}, "notes": ["A learned potential took the relaxation's first steps, and DFT finished it. No distortion of lower symmetry was looked for, except any that an order of spins or orbitals brings, so the crystal may be unstable against one.", "The values with spin–orbit coupling rest on a further run, with no atom moved and the spins started along c. All the others leave it out. With Pa to Cm we haven't tested the coupling's effect on the formation energy against measurement, and it can differ much between functionals and between programs.", "The hull is built from a list of measured and predicted phases of these elements, in the same method. Most of those were relaxed by a learned potential and then loosely by DFT, which in a few left the potential's cell as it was.", "In our tests the cohesive energies of 22 transition metals missed by 0.4 eV per atom on average, and a compound carries its elements' errors in proportion.", "In our tests the cohesive energies of Th to Cm missed by up to 1 eV per atom.", "The density takes Pu's mass number as 244.", "The states at the Fermi level are averaged over about 0.1 eV.", "A label such as S1 counts that element's sites, in the structure's order.", "Our list of phases has no other structure of this formula, so none was compared.", "A partly filled 5f shell has several states in r²SCAN, and a calculation can end in one that is up to 0.1 eV per atom above the lowest, with another gap and another ranking of the magnetic orders.", "The moments on plutonium are the spins alone, without the orbital moment, which opposes the spin and is usually as large or larger. The real moments on plutonium, and their order, may be quite different, or they may vanish. With five 5f electrons plutonium's real moment is about 1 μB at most, and with six it is zero, so a larger spin here doesn't mean a larger real moment.", "Plutonium has no stable isotope, so this crystal is radioactive.", "Without a U, r²SCAN can turn an insulating sulfide or selenide with moments into a metal, as r²SCAN did GaV₄S₈ in our tests, though most such metals had no gap in HSE06 either.", "r²SCAN can give a metal moments that are too large, or that the real one lacks, and can choose the wrong order."], "caution": "Some of these results are doubtful; see the notes after them.", "values": {"formation_energy_eV_per_atom": -1.68, "energy_above_hull_meV_per_atom": 34, "cohesive_energy_eV_per_atom": 4.33, "band_gap_eV": 0.0, "states_at_fermi_level_per_eV_per_atom": 0.6, "unenhanced_sommerfeld_coefficient_mJ_per_K2_per_mol_of_atoms": 1.4, "density_g_per_cm3": 5.16, "volume_Å3_per_atom": 23.88, "magnetic_order": "ferromagnetic", "kind_of_order_is_decided_in_this_method": false, "net_moment_μB_per_formula_unit": 18.0, "formation_energy_with_spin_orbit_eV_per_atom": -1.68, "band_gap_with_spin_orbit_eV": 0.0, "states_at_fermi_level_with_spin_orbit_per_eV_per_atom": 0.79, "dimensions_of_bonding": 3, "is_polar": false, "nearest_neighbours_Å": {"Mn–S": 2.54, "Pu–S": 2.75, "Na–S": 2.88}, "neighbours": {"Na": "6 S (2 at 2.88 and 4 at 2.92 Å) [NaS₆ octahedron, angles 78 to 102°]", "Mn": "6 S at 2.54 Å [MnS₆ octahedron]", "Pu": "6 S (4 at 2.75 and 2 at 2.76 Å) [PuS₆ octahedron, angles 79 to 101°]", "S1": "3 Pu at 2.76 Å and 3 Na at 2.88 Å", "S2": "1 Mn at 2.54 Å, 2 Pu at 2.75 Å and 2 Na at 2.92 Å"}, "shortest_distances_of_other_pairs_Å": {"Na–Na": 3.96, "Mn–Pu": 3.96, "Pu–Pu": 3.96}, "lowest_mixture_of_other_formulas": [{"formula": "Na2PuS3", "space_group": "C2/m", "share_of_atoms": 0.6, "formation_energy_eV_per_atom": -1.695, "structure_is_by_analogy": true}, {"formula": "Pu3S5", "space_group": "Pnma", "share_of_atoms": 0.267, "formation_energy_eV_per_atom": -2.052, "structure_is_by_analogy": true}, {"formula": "MnS", "space_group": "F-43m", "share_of_atoms": 0.133, "formation_energy_eV_per_atom": -1.12, "structure_is_from": "the Materials Project"}], "energy_above_that_mixture_meV_per_atom": 34}, "structure": {"cell": {"a": 7.915, "c": 19.805}, "sites": [["Na", "9d", 0.5, 0, 0.5], ["Mn", "3a", 0, 0, 0], ["Pu", "9e", 0.5, 0, 0], ["S", "6c", 0, 0, 0.2553], ["S", "18h", 0.1548, 0.8452, 0.0705]], "relaxed_in": "r²SCAN", "before_relaxation": {"source": "a calculated one from the Alexandria database", "space_group": "R-3m", "cell": {"a": 7.85, "c": 19.994}, "sites": [["Na", "9d", 0.5, 0, 0.5], ["Mn", "3a", 0, 0, 0], ["Pu", "9e", 0.5, 0, 0], ["S", "6c", 0, 0, 0.2574], ["S", "18h", 0.1564, 0.8436, 0.0696]]}}, "notes_on_the_results": {"notes": ["Through its 6 S, Na shares edges with 4 Na, 2 Mn and 4 Pu, and corners with 6 Pu. Through its 6 S, Mn shares edges with 6 Na and 6 Pu. Through its 6 S, Pu shares edges with 4 Na, 2 Mn and 4 Pu, and corners with 6 Na.", "The formation energy is relative to bcc Na, antiferromagnetic δ-Mn (lower in r²SCAN than its usual form), distorted δ-Pu (not its usual form, antiferromagnetic in r²SCAN, unlike the real metal) and orthorhombic S₈.", "The MnS in the mixture lies 45 meV per atom below its usual form, which is in space group Fm-3m (COD 9008675).", "The magnetic order is undecided, since the lowest states are too close to rank with confidence.", "Any gap is under 0.05 eV, as the valence and conduction bands touch or nearly do. r²SCAN puts the filled 5f levels of plutonium too high and the empty ones too low, which can close a gap, and then makes its magnetic order unreliable.", "Spin–orbit coupling's change in the states at the Fermi level is so large that it may come from a sharp peak in the density of states, and is then unreliable."]}, "run_times": {"relaxation_and_ground_state": ["The learned potential PET-OMat, first guess at the structure, which DFT may not use (15 atoms): 7 s on 4 vCPUs (AMD EPYC).", "r²SCAN single point, 2 runs (15 atoms, spin-polarised): 23 s (3×3×3 k-mesh) and 41 s (4×4×4 k-mesh, light settings) on 4 vCPUs (AMD EPYC).", "r²SCAN single point, 19 runs (spin-polarised): from 19 s (15 atoms, 5×5×5 k-mesh, light settings) to 7.5 min (60 atoms, 64 k-points, light settings) on 16 vCPUs, summing to 41 min.", "r²SCAN relaxation (15 atoms, 5×5×5 k-mesh, spin-polarised, 8 steps): 3.0 min on 16 vCPUs (Intel Xeon).", "r²SCAN single point with band energies, 2 runs (15 atoms, 400 k-points, spin-polarised): 48 s (bands at 11 k-points) and 2.0 min (bands at 90 k-points) on 16 vCPUs (AMD EPYC).", "r²SCAN single point with density of states (15 atoms, 4×4×4 k-mesh, 8×8×8 k-mesh for the density of states, spin-polarised): 87 s on 16 vCPUs (Intel Xeon).", "r²SCAN+SOC single point with density of states (15 atoms, 4×4×4 k-mesh, 8×8×8 k-mesh for the density of states): 5.8 min on 16 vCPUs (Intel Xeon).", "Together these used 15 vCPU-hours."]}}